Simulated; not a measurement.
{"material": "Ni₂In₃ on Si(110)", "family": "metallic compounds on silicon and germanium", "design": {"semiconductor": "Si", "face": "(110)", "contact": "Ni2In3"}, "name": "Ni₂In₃ on Si(110)", "semiconductor": "Si", "semiconductor_face": "(110)", "contact": "Ni2In3", "contact_structure": "relaxed from COD 1538148", "contact_space_group": "P-3m1", "spin": "none, so any magnetic order is left out", "terminating_element": null, "segregated_element": null, "method": "Periodic cells of alternating semiconductor and contact, each with two interfaces and its own orientation of the contact, which takes the strain. The learned potential PET-MAD chose each cell's endings and arrangement. Our DFT code then relaxed all but the semiconductor's middle in r²SCAN (PAW, 480 eV). A barrier joins r²SCAN's Fermi level to the bulk's HSE06 band edges through the electrostatic potential in that middle, with spin–orbit coupling in the valence edge. It and the interface energy are means of the cell's two interfaces. The interface energy is against the bulk semiconductor and the strained contact, whose strain energy is the learned potential's, at the chemical potentials given, which are in the middle of any range that is left free, and against the pure element for any added atoms. That with no reservoir has each cell at the potentials that favour it least, of those that the two crystals allow. A relaxation has settled once its forces are under 0.12 eV/Å and the next step promises under 0.03 eV, or once they are under 0.35 eV/Å and two steps have gained under 0.03 eV.", "check_against_measurements": {"summary": "This method failed its comparison with measurements on such contacts. Against published barriers of 12 compound contacts on Si and Ge, half of them sputtered nitrides and most with one reading, it was 0.30 eV off (root mean square). The difference between two contacts was 0.36 eV off, which is worse than the 0.26 eV of predicting none, and had the right sign in only 7 of 18 pairs that differ by 0.2 eV or more. Three of the nitrides, including the worst miss, had an amorphous layer at the interface, which the calculation lacks, but it fails without them too. SiGe and interface energies are unchecked. So these values are this method's, and aren't known to be a real contact's.", "properties": {}}, "notes": ["every interface is clean and at 0 K; the search lets the outer 3 to 4 Å of each crystal mix, which for a reactive metal can take up most or all of the contact, as that may be only 11 Å thick", "the search is short and can miss the lowest arrangement, and the barriers have no image lowering or band bending", "the k-mesh is shifted to leave out the zone's centre, so states at a band's very edge aren't sampled; a negative barrier means that the Fermi level lies in the band, and its size is rough", "VASP supplied the band edges' small steps from the k-mesh to the true extrema, and the spin–orbit shift"], "caution": "Some of these results are doubtful; see the notes after them.", "electron_barrier_eV": 0.51, "hole_barrier_eV": 0.61, "hse06_band_gap_eV": 1.12, "interface_energy_J_per_m2": 0.82, "interface_energy_with_no_reservoir_J_per_m2": 0.99, "values_are": "means over the cells", "cells_without_a_result": 0, "barrier_standard_error_eV": 0.1, "barrier_standard_error_is": "from the 0.14 eV by which such a contact's cells usually scatter", "chemical_potentials_against_the_elements_eV": {"Si": 0.0, "Ni": -0.28, "In": -0.19}, "cells": [{"contact_face": "(0001)", "contact_strains_percent": [1.3, -0.8], "area_angstrom2": 83.7, "formula": "In35Ni32Si112", "electron_barrier_eV": 0.48, "hole_barrier_eV": 0.64, "interface_energy_J_per_m2": 0.74, "k_mesh": [4, 4, 1], "largest_force_eV_per_angstrom": 0.084, "relaxation_settled": true, "thickest_mixed_layer_angstrom": 3.1, "contact_atoms": 67, "contact_atoms_over_3.6_angstrom_from_the_semiconductors": 33, "structure_from_the_learned_potential": {"lattice_angstrom": [[-7.693, 0.0, 0.0], [-3.846, -10.879, 0.0], [-0.289, 0.923, 40.002]], "species": ["In", "In", "In", "In", "In", "Ni", "Ni", "In", "In", "In", "In", "Ni", "In", "Ni", "Ni", "Ni", "Si", "Si", "Si", "Si", "Si", "Si", "Ni", "Si", "Si", "Ni", "Si", "Ni", "Ni", "Ni", "Si", "Si", "Si", "Si", "Si", "Si", "Si", "Si", "Si", "Si", "Si", "Si", "Si", "Si", "Si", "Si", "Si", "Si", "Si", "Si", "Si", "Si", "Si", "Si", "Si", "Si", "Si", "Si", "Si", "Si", "Si", "Si", "Si", "Si", "Si", "Si", "Si", "Si", "Si", "Si", "Si", "Si", "Si", "Si", "Si", "Si", "Si", "Si", "Si", "Si", "Si", "Si", "Si", "Si", "Si", "Si", "Si", "Si", "Si", "Si", "Si", "Si", "Si", "Si", "Si", "Si", "Si", "Si", "Si", "Si", "Si", "Si", "Si", "Si", "Si", "Si", "Si", "Si", "Si", "Si", "Si", "Si", "Si", "Si", "Si", "Si", "Si", "Si", "Si", "Si", "Si", "Si", "Si", "Si", "Si", "Si", "Ni", "Ni", "Ni", "Ni", "Si", "Si", "Si", "Ni", "Si", "In", "Si", "Si", "Ni", "Ni", "Ni", "In", "In", "In", "Si", "In", "Ni", "Ni", "Ni", "In", "In", "In", "In", "In", "In", "In", "In", "In", "In", "Ni", "Ni", "Ni", "Ni", "Ni", "In", "In", "In", "In", "In", "Ni", "Ni", "Ni", "Ni", "Ni", "In", "In", "In", "In", "In"], "cartesian_positions_angstrom": [[-7.171, -0.504, -17.85], [-3.574, -6.968, -17.764], [-3.386, -2.572, -17.76], [-7.457, -8.832, -17.625], [-7.122, -4.933, -17.582], [-8.514, -2.526, -16.787], [-4.622, -0.372, -16.668], [-2.024, -0.253, -16.3], [-2.196, -4.748, -16.194], [-5.78, -2.583, -16.041], [-10.293, -9.434, -15.924], [-7.971, -6.702, -15.632], [-5.556, -7.488, -15.326], [-3.1, -6.911, -15.258], [-7.473, -9.401, -15.066], [-7.612, -4.058, -14.972], [-8.296, -1.962, -14.603], [-4.168, -0.671, -14.381], [-9.056, -7.943, -14.118], [-3.679, -5.364, -13.627], [-7.591, -5.777, -13.598], [-5.72, -4.101, -13.534], [-6.118, -1.635, -13.491], [-5.918, -9.574, -13.413], [-1.681, -3.995, -13.378], [-3.654, -8.574, -13.399], [-3.791, -10.825, -13.287], [-9.271, -10.041, -13.185], [-2.129, -0.974, -13.149], [-3.785, -2.766, -12.981], [-4.141, -0.772, -11.873], [-3.767, -6.727, -11.65], [-9.608, -8.268, -11.632], [-5.698, -8.146, -11.56], [-7.68, -6.842, -11.537], [-5.663, -2.813, -11.51], [-1.956, -2.742, -11.475], [-7.682, -1.435, -11.447], [-7.688, -10.819, -9.666], [-5.723, -9.511, -9.636], [-7.706, -5.423, -9.644], [-3.833, -5.485, -9.622], [-9.609, -9.489, -9.6], [-11.499, -10.878, -9.585], [-5.743, -4.12, -9.582], [-1.959, -4.08, -9.563], [-3.839, -1.345, -7.746], [-7.686, -6.79, -7.709], [-5.767, -8.165, -7.7], [-5.754, -2.717, -7.689], [-7.678, -1.362, -7.675], [-3.846, -6.81, -7.685], [-9.612, -8.142, -7.681], [-1.921, -2.706, -7.667], [-9.609, -9.518, -5.77], [-5.771, -9.52, -5.772], [-5.762, -4.077, -5.766], [-1.921, -4.081, -5.76], [-7.687, -5.436, -5.774], [-3.846, -5.437, -5.769], [-3.846, -0.004, -5.788], [0.004, 0.006, -5.761], [-7.693, -6.8, -3.846], [-3.846, -6.8, -3.846], [-3.846, -1.36, -3.846], [-7.693, -1.36, -3.846], [-5.77, -2.72, -3.846], [-1.923, -2.72, -3.846], [-5.77, -8.159, -3.846], [-9.616, -8.159, -3.846], [-5.77, -4.08, -1.923], [-1.923, -4.08, -1.923], [-5.77, -9.519, -1.923], [-9.616, -9.519, -1.923], [-3.846, 0.0, -1.923], [0.0, 0.0, -1.923], [-3.846, -5.44, -1.923], [-7.693, -5.44, -1.923], [-3.846, -1.36, 0.0], [-7.693, -1.36, 0.0], [-3.846, -6.8, 0.0], [-7.693, -6.8, 0.0], [-5.77, -8.159, 0.0], [-9.616, -8.159, 0.0], [-1.923, -2.72, 0.0], [-5.77, -2.72, 0.0], [-5.77, -9.519, 1.923], [-9.616, -9.519, 1.923], [-1.923, -4.08, 1.923], [-5.77, -4.08, 1.923], [-3.846, -5.44, 1.923], [-7.693, -5.44, 1.923], [0.0, 0.0, 1.923], [-3.846, 0.0, 1.923], [-3.846, -6.8, 3.846], [-7.693, -6.8, 3.846], [-7.693, -1.36, 3.846], [-3.846, -1.36, 3.846], [-1.923, -2.72, 3.846], [-5.77, -2.72, 3.846], [-9.616, -8.159, 3.846], [-5.77, -8.159, 3.846], [-1.936, -4.09, 5.762], [-5.769, -4.097, 5.748], [-9.615, -9.517, 5.77], [-5.772, -9.53, 5.753], [0.004, -0.006, 5.779], [-3.85, -0.003, 5.788], [-7.701, -5.417, 5.741], [-3.854, -5.458, 5.805], [-5.814, -8.109, 7.62], [-9.615, -8.115, 7.659], [-3.859, -1.428, 7.678], [-7.698, -1.415, 7.683], [-1.94, -2.779, 7.712], [-7.724, -6.735, 7.674], [-5.781, -2.789, 7.697], [-3.859, -6.788, 7.785], [-5.947, -9.397, 9.535], [-7.501, -0.042, 9.571], [-9.642, -9.325, 9.651], [-5.728, -4.085, 9.69], [-7.748, -5.433, 9.666], [-1.997, -4.04, 9.722], [-3.638, -0.657, 9.869], [-3.846, -5.521, 9.834], [-4.119, -8.917, 10.743], [-7.716, -9.533, 10.927], [-1.556, -0.206, 10.935], [-4.724, -2.413, 11.003], [-2.447, -2.29, 11.333], [-8.019, -7.158, 11.287], [-5.966, -8.19, 11.763], [-9.739, -8.47, 11.759], [-5.044, -0.382, 11.89], [-7.037, -3.275, 11.908], [-3.75, -6.886, 11.873], [-11.176, -10.592, 12.226], [-1.008, -1.557, 12.975], [-3.74, -1.703, 13.345], [-7.888, -8.112, 13.422], [-6.31, -5.939, 13.497], [-6.348, -10.309, 13.538], [-2.457, -4.013, 13.556], [-10.322, -8.237, 13.877], [-6.214, -1.585, 14.217], [-3.736, -6.227, 14.142], [-7.628, -3.808, 14.352], [-3.728, -10.253, 14.463], [-8.854, -6.135, 15.231], [-4.938, -3.952, 15.299], [-8.809, -10.084, 15.346], [-5.098, -8.188, 15.355], [-1.339, -1.682, 15.487], [-3.735, -10.358, 17.018], [-7.527, -8.129, 17.092], [-3.688, -6.051, 16.959], [-7.558, -3.874, 16.956], [-3.825, -1.63, 16.966], [-8.817, -10.329, 18.03], [-5.016, -8.161, 18.056], [-8.847, -6.028, 17.98], [-5.002, -3.831, 17.993], [-1.198, -1.664, 18.074], [-6.308, -1.651, 18.814], [-6.298, -10.361, 18.863], [-10.147, -8.172, 18.851], [-6.285, -5.989, 18.834], [-2.472, -3.847, 18.754], [-3.733, -10.34, 19.559], [-7.599, -8.122, 19.739], [-3.762, -6.009, 19.64], [-7.592, -3.857, 19.595], [-3.75, -1.672, 19.592], [-8.799, -10.327, 20.652], [-5.09, -8.233, 20.689], [-8.936, -5.923, 20.632], [-5.043, -3.787, 20.642], [-1.145, -1.761, 20.644]]}, "structure_relaxed_in_r2scan": {"lattice_angstrom": [[-7.693, 0.0, 0.0], [-3.846, -10.879, 0.0], [-0.303, 0.899, 40.011]], "species": ["In", "In", "In", "In", "In", "Ni", "Ni", "In", "In", "In", "In", "Ni", "In", "Ni", "Ni", "Ni", "Si", "Si", "Si", "Si", "Si", "Si", "Ni", "Si", "Si", "Ni", "Si", "Ni", "Ni", "Ni", "Si", "Si", "Si", "Si", "Si", "Si", "Si", "Si", "Si", "Si", "Si", "Si", "Si", "Si", "Si", "Si", "Si", "Si", "Si", "Si", "Si", "Si", "Si", "Si", "Si", "Si", "Si", "Si", "Si", "Si", "Si", "Si", "Si", "Si", "Si", "Si", "Si", "Si", "Si", "Si", "Si", "Si", "Si", "Si", "Si", "Si", "Si", "Si", "Si", "Si", "Si", "Si", "Si", "Si", "Si", "Si", "Si", "Si", "Si", "Si", "Si", "Si", "Si", "Si", "Si", "Si", "Si", "Si", "Si", "Si", "Si", "Si", "Si", "Si", "Si", "Si", "Si", "Si", "Si", "Si", "Si", "Si", "Si", "Si", "Si", "Si", "Si", "Si", "Si", "Si", "Si", "Si", "Si", "Si", "Si", "Si", "Ni", "Ni", "Ni", "Ni", "Si", "Si", "Si", "Ni", "Si", "In", "Si", "Si", "Ni", "Ni", "Ni", "In", "In", "In", "Si", "In", "Ni", "Ni", "Ni", "In", "In", "In", "In", "In", "In", "In", "In", "In", "In", "Ni", "Ni", "Ni", "Ni", "Ni", "In", "In", "In", "In", "In", "Ni", "Ni", "Ni", "Ni", "Ni", "In", "In", "In", "In", "In"], "cartesian_positions_angstrom": [[-7.148, -0.513, -17.854], [-3.554, -6.975, -17.763], [-3.385, -2.563, -17.77], [-7.432, -8.798, -17.631], [-7.108, -4.91, -17.588], [-8.55, -2.509, -16.801], [-4.626, -0.389, -16.684], [-2.01, -0.213, -16.3], [-2.172, -4.76, -16.202], [-5.738, -2.622, -15.999], [-10.274, -9.438, -15.923], [-7.93, -6.694, -15.612], [-5.527, -7.464, -15.301], [-3.067, -6.922, -15.251], [-7.477, -9.382, -15.095], [-7.621, -4.048, -14.992], [-8.269, -1.944, -14.612], [-4.147, -0.659, -14.381], [-9.042, -7.94, -14.133], [-3.666, -5.39, -13.634], [-7.575, -5.736, -13.575], [-5.711, -4.143, -13.528], [-6.112, -1.635, -13.474], [-5.907, -9.604, -13.437], [-1.68, -3.986, -13.384], [-3.653, -8.576, -13.395], [-3.782, -10.823, -13.272], [-9.256, -10.031, -13.215], [-2.108, -1.002, -13.156], [-3.796, -2.778, -12.982], [-4.149, -0.788, -11.886], [-3.772, -6.72, -11.643], [-9.64, -8.275, -11.638], [-5.722, -8.15, -11.594], [-7.714, -6.844, -11.524], [-5.668, -2.81, -11.528], [-1.968, -2.748, -11.475], [-7.705, -1.431, -11.457], [-7.691, -10.833, -9.678], [-5.728, -9.507, -9.654], [-7.722, -5.417, -9.639], [-3.853, -5.496, -9.617], [-9.61, -9.493, -9.608], [-11.505, -10.885, -9.596], [-5.756, -4.114, -9.601], [-1.98, -4.085, -9.568], [-3.842, -1.352, -7.75], [-7.692, -6.791, -7.711], [-5.774, -8.171, -7.707], [-5.761, -2.722, -7.699], [-7.684, -1.362, -7.68], [-3.856, -6.814, -7.679], [-9.619, -8.144, -7.686], [-1.926, -2.712, -7.67], [-9.612, -9.519, -5.773], [-5.775, -9.522, -5.776], [-5.763, -4.074, -5.77], [-1.923, -4.082, -5.76], [-7.686, -5.438, -5.777], [-3.848, -5.44, -5.769], [-3.848, -0.009, -5.794], [0.002, 0.002, -5.765], [-7.693, -6.8, -3.846], [-3.846, -6.8, -3.846], [-3.846, -1.36, -3.846], [-7.693, -1.36, -3.846], [-5.77, -2.72, -3.846], [-1.923, -2.72, -3.846], [-5.77, -8.159, -3.846], [-9.616, -8.159, -3.846], [-5.77, -4.08, -1.923], [-1.923, -4.08, -1.923], [-5.77, -9.519, -1.923], [-9.616, -9.519, -1.923], [-3.846, 0.0, -1.923], [0.0, 0.0, -1.923], [-3.846, -5.44, -1.923], [-7.693, -5.44, -1.923], [-3.846, -1.36, 0.0], [-7.693, -1.36, 0.0], [-3.846, -6.8, 0.0], [-7.693, -6.8, 0.0], [-5.77, -8.159, 0.0], [-9.616, -8.159, 0.0], [-1.923, -2.72, 0.0], [-5.77, -2.72, 0.0], [-5.77, -9.519, 1.923], [-9.616, -9.519, 1.923], [-1.923, -4.08, 1.923], [-5.77, -4.08, 1.923], [-3.846, -5.44, 1.923], [-7.693, -5.44, 1.923], [0.0, 0.0, 1.923], [-3.846, 0.0, 1.923], [-3.846, -6.8, 3.846], [-7.693, -6.8, 3.846], [-7.693, -1.36, 3.846], [-3.846, -1.36, 3.846], [-1.923, -2.72, 3.846], [-5.77, -2.72, 3.846], [-9.616, -8.159, 3.846], [-5.77, -8.159, 3.846], [-1.932, -4.082, 5.768], [-5.765, -4.085, 5.751], [-9.615, -9.515, 5.774], [-5.771, -9.53, 5.755], [0.006, -0.01, 5.792], [-3.849, -0.005, 5.79], [-7.692, -5.411, 5.742], [-3.851, -5.454, 5.807], [-5.803, -8.122, 7.63], [-9.597, -8.104, 7.653], [-3.862, -1.411, 7.685], [-7.691, -1.399, 7.71], [-1.934, -2.768, 7.717], [-7.707, -6.726, 7.672], [-5.776, -2.782, 7.696], [-3.858, -6.782, 7.791], [-5.951, -9.402, 9.558], [-7.392, -0.047, 9.636], [-9.66, -9.242, 9.67], [-5.712, -4.068, 9.694], [-7.732, -5.43, 9.68], [-1.994, -4.053, 9.716], [-3.607, -0.668, 9.886], [-3.84, -5.53, 9.849], [-4.147, -8.923, 10.791], [-7.738, -9.529, 10.945], [-1.538, -0.233, 10.898], [-4.682, -2.461, 11.056], [-2.42, -2.291, 11.316], [-8.059, -7.155, 11.296], [-5.992, -8.121, 11.739], [-9.749, -8.466, 11.797], [-5.05, -0.412, 11.855], [-7.035, -3.294, 11.906], [-3.759, -6.878, 11.885], [-11.17, -10.636, 12.192], [-1.018, -1.576, 12.966], [-3.729, -1.69, 13.392], [-7.893, -8.124, 13.457], [-6.308, -5.934, 13.495], [-6.317, -10.29, 13.468], [-2.46, -4.019, 13.525], [-10.327, -8.211, 13.894], [-6.213, -1.593, 14.216], [-3.717, -6.201, 14.156], [-7.635, -3.81, 14.33], [-3.697, -10.237, 14.429], [-8.848, -6.141, 15.23], [-4.942, -3.957, 15.302], [-8.774, -10.122, 15.321], [-5.119, -8.174, 15.315], [-1.347, -1.688, 15.473], [-3.736, -10.364, 16.991], [-7.54, -8.139, 17.067], [-3.689, -6.056, 16.951], [-7.563, -3.886, 16.933], [-3.835, -1.65, 16.952], [-8.816, -10.348, 18.018], [-5.032, -8.179, 18.035], [-8.853, -6.037, 17.99], [-5.018, -3.856, 18.002], [-1.218, -1.675, 18.075], [-6.31, -1.657, 18.808], [-6.295, -10.371, 18.867], [-10.152, -8.18, 18.838], [-6.287, -6.0, 18.841], [-2.476, -3.863, 18.743], [-3.723, -10.339, 19.548], [-7.6, -8.132, 19.712], [-3.764, -6.021, 19.631], [-7.584, -3.859, 19.568], [-3.739, -1.685, 19.576], [-8.782, -10.338, 20.651], [-5.098, -8.262, 20.711], [-8.935, -5.937, 20.634], [-5.043, -3.796, 20.661], [-1.138, -1.791, 20.65]]}}, {"contact_face": "(01-11)", "contact_strains_percent": [1.3, -3.5], "area_angstrom2": 83.7, "formula": "In42Ni32Si98", "electron_barrier_eV": 0.54, "hole_barrier_eV": 0.58, "interface_energy_J_per_m2": 0.91, "rough_electron_barriers_at_the_semiconductors_upper_and_lower_faces_from_the_field_in_its_middle_eV": [0.6, 0.47], "k_mesh": [4, 2, 1], "largest_force_eV_per_angstrom": 0.071, "relaxation_settled": true, "thickest_mixed_layer_angstrom": 0.7, "contact_atoms": 74, "contact_atoms_over_3.6_angstrom_from_the_semiconductors": 46, "structure_from_the_learned_potential": {"lattice_angstrom": [[3.846, 5.44, 0.0], [-11.539, 5.44, 0.0], [-1.31, -2.391, 38.352]], "species": ["Ni", "Ni", "Ni", "In", "In", "In", "In", "In", "In", "Ni", "Ni", "In", "In", "In", "Ni", "Si", "Si", "Ni", "Si", "Si", "Si", "Ni", "Ni", "Si", "Ni", "Si", "Si", "Si", "Si", "Si", "Si", "Si", "Si", "Si", "Si", "Si", "Si", "Si", "Si", "Si", "Si", "Si", "Si", "Si", "Si", "Si", "Si", "Si", "Si", "Si", "Si", "Si", "Si", "Si", "Si", "Si", "Si", "Si", "Si", "Si", "Si", "Si", "Si", "Si", "Si", "Si", "Si", "Si", "Si", "Si", "Si", "Si", "Si", "Si", "Si", "Si", "Si", "Si", "Si", "Si", "Si", "Si", "Si", "Si", "Si", "Si", "Si", "Si", "Si", "Si", "Si", "Si", "Si", "Si", "Si", "Si", "Si", "Si", "Si", "Si", "Si", "Si", "Si", "Si", "Si", "Si", "Si", "Si", "Si", "Si", "Si", "Si", "Si", "Si", "Si", "Si", "Si", "Ni", "In", "Ni", "In", "Ni", "In", "Ni", "In", "In", "Ni", "Ni", "Ni", "In", "In", "In", "In", "In", "In", "In", "Ni", "Ni", "Ni", "In", "In", "In", "Ni", "Ni", "Ni", "In", "In", "In", "In", "In", "In", "Ni", "Ni", "Ni", "In", "In", "In", "Ni", "Ni", "Ni", "In", "In", "In", "In", "In", "In", "Ni", "Ni", "Ni", "In", "In", "In"], "cartesian_positions_angstrom": [[-1.692, 5.98, -15.262], [-8.056, 4.197, -15.323], [0.849, 2.305, -15.21], [-8.167, 6.853, -15.285], [-5.497, 3.193, -14.821], [0.856, 4.984, -14.839], [-6.128, 8.488, -13.852], [-3.743, 5.278, -13.75], [-0.657, 0.769, -13.585], [-3.636, 8.062, -13.219], [-0.371, 3.415, -13.1], [-7.35, 5.26, -13.009], [-9.576, 7.678, -12.826], [-0.969, 6.15, -12.722], [1.399, 5.457, -11.801], [-1.988, 2.482, -11.719], [-7.73, 9.463, -11.595], [-3.386, 6.397, -11.421], [-3.804, 3.99, -11.437], [-6.111, 3.016, -11.382], [-4.913, 8.595, -11.35], [-9.656, 5.3, -11.093], [-7.816, 7.037, -11.006], [0.238, 3.554, -10.97], [-5.694, 5.224, -10.959], [-7.694, 4.965, -9.956], [-9.856, 7.308, -9.912], [-5.863, 7.127, -9.775], [-1.843, 1.325, -9.663], [-7.603, 10.87, -9.634], [-1.949, 6.786, -9.604], [0.023, 5.454, -9.59], [-3.961, 5.439, -9.445], [-9.6, 8.204, -7.73], [-1.877, 2.717, -7.718], [-7.695, 4.089, -7.745], [-1.955, 8.136, -7.676], [-5.774, 8.178, -7.678], [-7.667, 9.556, -7.684], [0.024, 4.119, -7.643], [-3.844, 4.005, -7.629], [-5.769, 6.789, -5.779], [-1.933, 6.791, -5.752], [-9.604, 6.818, -5.805], [-1.91, 1.373, -5.775], [-7.695, 5.44, -5.801], [-3.849, 5.428, -5.755], [-11.528, 5.458, -5.762], [0.005, 5.466, -5.736], [-7.693, 4.08, -3.846], [-3.846, 4.08, -3.846], [-7.693, 9.519, -3.846], [0.0, 4.08, -3.846], [-5.77, 8.159, -3.846], [-5.77, 2.72, -3.846], [-9.616, 8.159, -3.846], [-1.923, 2.72, -3.846], [-5.77, 6.8, -1.923], [-1.923, 6.8, -1.923], [-9.616, 6.8, -1.923], [-1.923, 1.36, -1.923], [-7.693, 5.44, -1.923], [-3.846, 5.44, -1.923], [-11.539, 5.44, -1.923], [0.0, 5.44, -1.923], [-7.693, 4.08, 0.0], [-3.846, 4.08, 0.0], [-7.693, 9.519, 0.0], [0.0, 4.08, 0.0], [-5.77, 8.159, 0.0], [-5.77, 2.72, 0.0], [-9.616, 8.159, 0.0], [-1.923, 2.72, 0.0], [-5.77, 6.8, 1.923], [-1.923, 6.8, 1.923], [-9.616, 6.8, 1.923], [-1.923, 1.36, 1.923], [-7.693, 5.44, 1.923], [-3.846, 5.44, 1.923], [-11.539, 5.44, 1.923], [0.0, 5.44, 1.923], [-7.693, 4.08, 3.846], [-3.846, 4.08, 3.846], [-7.693, 9.519, 3.846], [0.0, 4.08, 3.846], [-5.77, 8.159, 3.846], [-5.77, 2.72, 3.846], [-9.616, 8.159, 3.846], [-1.923, 2.72, 3.846], [-5.77, 6.798, 5.781], [-1.959, 6.861, 5.85], [-9.598, 6.72, 5.696], [-1.913, 1.367, 5.766], [-7.666, 5.38, 5.861], [-3.854, 5.444, 5.784], [-11.547, 5.412, 5.767], [-0.028, 5.519, 5.687], [1.875, 2.703, 7.515], [0.003, 4.12, 7.521], [-7.718, 9.444, 7.664], [-1.915, 2.76, 7.664], [-3.849, 4.089, 7.716], [-5.75, 8.128, 7.734], [-1.921, 8.135, 7.909], [-7.708, 4.099, 7.925], [-9.782, 6.863, 9.466], [0.154, 5.398, 9.452], [3.71, 5.417, 9.531], [-5.736, 6.677, 9.587], [-1.902, 1.54, 9.679], [-3.744, 5.299, 9.731], [-1.807, 6.754, 9.946], [-7.807, 5.54, 9.957], [0.782, 3.379, 10.605], [-3.446, 3.351, 11.222], [-8.28, 9.557, 11.491], [-6.68, 7.583, 11.55], [-1.242, 2.647, 11.593], [-3.948, 8.462, 11.842], [-1.378, 7.613, 12.075], [-10.438, 6.442, 12.233], [-7.788, 5.655, 12.307], [-1.267, 5.039, 12.327], [1.234, 3.781, 12.722], [1.103, 6.405, 13.072], [-5.477, 4.62, 13.015], [-3.132, 3.519, 13.503], [-5.767, 7.13, 13.611], [3.302, 5.093, 13.644], [-8.346, 7.853, 13.708], [-5.626, 9.76, 14.083], [-3.177, 6.43, 14.022], [-0.538, 2.661, 14.24], [-4.735, 2.35, 15.203], [-7.247, 5.815, 15.394], [1.6, 4.27, 15.456], [-7.285, 8.722, 15.805], [-2.226, 1.47, 15.731], [-4.729, 5.075, 15.595], [0.172, 0.408, 16.222], [-2.431, 4.047, 16.221], [-4.98, 7.614, 16.265], [-9.059, 4.724, 16.854], [-0.116, 2.952, 16.891], [-2.626, 6.592, 16.796], [-9.037, 7.464, 17.25], [-0.12, 5.738, 17.282], [-6.381, 3.792, 17.25], [-6.908, 9.065, 18.438], [-1.76, 1.76, 18.441], [-4.259, 5.385, 18.397], [-10.738, 6.315, 18.794], [-1.736, 4.477, 18.809], [-4.262, 8.109, 18.757], [0.609, 3.458, 19.388], [-1.939, 7.029, 19.423], [-8.366, 5.225, 19.35], [-8.602, 7.794, 19.925], [0.392, 6.003, 20.063], [-5.994, 4.185, 19.916], [2.902, 5.102, 20.385], [-3.433, 3.246, 20.382], [-6.011, 6.931, 20.257], [-10.33, 6.681, 21.455], [-1.267, 4.774, 21.564], [-3.768, 8.382, 21.456], [1.276, 3.888, 22.027], [-1.249, 7.57, 22.039], [-7.669, 5.778, 21.821], [0.99, 6.412, 22.737], [-5.301, 4.77, 22.376], [-7.904, 8.282, 22.411]]}, "structure_relaxed_in_r2scan": {"lattice_angstrom": [[3.846, 5.44, 0.0], [-11.539, 5.44, 0.0], [-1.284, -2.414, 38.368]], "species": ["Ni", "Ni", "Ni", "In", "In", "In", "In", "In", "In", "Ni", "Ni", "In", "In", "In", "Ni", "Si", "Si", "Ni", "Si", "Si", "Si", "Ni", "Ni", "Si", "Ni", "Si", "Si", "Si", "Si", "Si", "Si", "Si", "Si", "Si", "Si", "Si", "Si", "Si", "Si", "Si", "Si", "Si", "Si", "Si", "Si", "Si", "Si", "Si", "Si", "Si", "Si", "Si", "Si", "Si", "Si", "Si", "Si", "Si", "Si", "Si", "Si", "Si", "Si", "Si", "Si", "Si", "Si", "Si", "Si", "Si", "Si", "Si", "Si", "Si", "Si", "Si", "Si", "Si", "Si", "Si", "Si", "Si", "Si", "Si", "Si", "Si", "Si", "Si", "Si", "Si", "Si", "Si", "Si", "Si", "Si", "Si", "Si", "Si", "Si", "Si", "Si", "Si", "Si", "Si", "Si", "Si", "Si", "Si", "Si", "Si", "Si", "Si", "Si", "Si", "Si", "Si", "Si", "Ni", "In", "Ni", "In", "Ni", "In", "Ni", "In", "In", "Ni", "Ni", "Ni", "In", "In", "In", "In", "In", "In", "In", "Ni", "Ni", "Ni", "In", "In", "In", "Ni", "Ni", "Ni", "In", "In", "In", "In", "In", "In", "Ni", "Ni", "Ni", "In", "In", "In", "Ni", "Ni", "Ni", "In", "In", "In", "In", "In", "In", "Ni", "Ni", "Ni", "In", "In", "In"], "cartesian_positions_angstrom": [[-1.752, 5.998, -15.245], [-8.098, 4.224, -15.344], [0.817, 2.308, -15.226], [-8.193, 6.882, -15.305], [-5.557, 3.232, -14.853], [0.81, 4.971, -14.868], [-6.132, 8.499, -13.854], [-3.767, 5.268, -13.726], [-0.717, 0.769, -13.622], [-3.633, 8.081, -13.215], [-0.381, 3.409, -13.096], [-7.359, 5.284, -13.04], [-9.631, 7.568, -12.829], [-0.979, 6.165, -12.728], [1.394, 5.521, -11.738], [-1.98, 2.485, -11.722], [-7.768, 9.506, -11.628], [-3.379, 6.443, -11.396], [-3.797, 3.988, -11.407], [-6.146, 3.055, -11.307], [-4.876, 8.582, -11.333], [-9.638, 5.279, -11.096], [-7.82, 7.03, -11.031], [0.258, 3.552, -10.973], [-5.665, 5.255, -10.982], [-7.66, 4.942, -9.973], [-9.835, 7.294, -9.913], [-5.868, 7.132, -9.791], [-1.823, 1.308, -9.656], [-7.572, 10.866, -9.628], [-1.943, 6.79, -9.582], [0.023, 5.445, -9.572], [-3.942, 5.438, -9.446], [-9.592, 8.188, -7.72], [-1.882, 2.7, -7.723], [-7.679, 4.096, -7.742], [-1.95, 8.129, -7.664], [-5.756, 8.164, -7.682], [-7.654, 9.543, -7.686], [0.026, 4.104, -7.64], [-3.845, 4.006, -7.635], [-5.76, 6.786, -5.775], [-1.929, 6.786, -5.747], [-9.602, 6.813, -5.794], [-1.91, 1.365, -5.777], [-7.691, 5.441, -5.794], [-3.842, 5.421, -5.758], [-11.524, 5.451, -5.764], [0.003, 5.455, -5.738], [-7.693, 4.08, -3.846], [-3.846, 4.08, -3.846], [-7.693, 9.519, -3.846], [0.0, 4.08, -3.846], [-5.77, 8.159, -3.846], [-5.77, 2.72, -3.846], [-9.616, 8.159, -3.846], [-1.923, 2.72, -3.846], [-5.77, 6.8, -1.923], [-1.923, 6.8, -1.923], [-9.616, 6.8, -1.923], [-1.923, 1.36, -1.923], [-7.693, 5.44, -1.923], [-3.846, 5.44, -1.923], [-11.539, 5.44, -1.923], [0.0, 5.44, -1.923], [-7.693, 4.08, 0.0], [-3.846, 4.08, 0.0], [-7.693, 9.519, 0.0], [0.0, 4.08, 0.0], [-5.77, 8.159, 0.0], [-5.77, 2.72, 0.0], [-9.616, 8.159, 0.0], [-1.923, 2.72, 0.0], [-5.77, 6.8, 1.923], [-1.923, 6.8, 1.923], [-9.616, 6.8, 1.923], [-1.923, 1.36, 1.923], [-7.693, 5.44, 1.923], [-3.846, 5.44, 1.923], [-11.539, 5.44, 1.923], [0.0, 5.44, 1.923], [-7.693, 4.08, 3.846], [-3.846, 4.08, 3.846], [-7.693, 9.519, 3.846], [0.0, 4.08, 3.846], [-5.77, 8.159, 3.846], [-5.77, 2.72, 3.846], [-9.616, 8.159, 3.846], [-1.923, 2.72, 3.846], [-5.77, 6.801, 5.779], [-1.964, 6.864, 5.845], [-9.595, 6.715, 5.684], [-1.918, 1.368, 5.769], [-7.664, 5.377, 5.865], [-3.856, 5.445, 5.777], [-11.548, 5.412, 5.764], [-0.036, 5.527, 5.668], [1.866, 2.716, 7.472], [-0.005, 4.122, 7.479], [-7.716, 9.443, 7.661], [-1.924, 2.766, 7.662], [-3.86, 4.095, 7.712], [-5.741, 8.133, 7.72], [-1.916, 8.127, 7.905], [-7.709, 4.099, 7.937], [-9.794, 6.899, 9.42], [0.176, 5.39, 9.406], [3.718, 5.427, 9.516], [-5.751, 6.689, 9.581], [-1.888, 1.545, 9.682], [-3.734, 5.307, 9.737], [-1.779, 6.732, 9.936], [-7.84, 5.591, 9.941], [0.781, 3.39, 10.622], [-3.47, 3.372, 11.249], [-8.269, 9.577, 11.5], [-6.671, 7.605, 11.566], [-1.277, 2.647, 11.611], [-3.934, 8.49, 11.923], [-1.394, 7.616, 12.068], [-10.437, 6.468, 12.237], [-7.799, 5.681, 12.304], [-1.25, 5.044, 12.342], [1.256, 3.82, 12.726], [1.103, 6.415, 13.091], [-5.467, 4.636, 13.023], [-3.111, 3.542, 13.518], [-5.757, 7.148, 13.616], [3.322, 5.11, 13.655], [-8.358, 7.861, 13.737], [-5.623, 9.778, 14.078], [-3.165, 6.423, 14.025], [-0.52, 2.646, 14.252], [-4.738, 2.344, 15.195], [-7.232, 5.788, 15.372], [1.578, 4.286, 15.447], [-7.253, 8.732, 15.813], [-2.224, 1.49, 15.753], [-4.704, 5.069, 15.597], [0.169, 0.403, 16.224], [-2.418, 4.048, 16.235], [-4.964, 7.606, 16.255], [-9.042, 4.72, 16.856], [-0.105, 2.946, 16.919], [-2.614, 6.582, 16.83], [-9.026, 7.466, 17.231], [-0.113, 5.732, 17.294], [-6.366, 3.781, 17.245], [-6.903, 9.063, 18.445], [-1.767, 1.761, 18.46], [-4.261, 5.378, 18.408], [-10.748, 6.324, 18.773], [-1.743, 4.481, 18.827], [-4.266, 8.104, 18.744], [0.604, 3.459, 19.405], [-1.935, 7.028, 19.439], [-8.359, 5.224, 19.342], [-8.604, 7.787, 19.932], [0.394, 5.996, 20.104], [-5.986, 4.177, 19.925], [2.902, 5.092, 20.399], [-3.427, 3.25, 20.414], [-6.001, 6.924, 20.274], [-10.338, 6.664, 21.444], [-1.281, 4.77, 21.602], [-3.783, 8.386, 21.449], [1.256, 3.876, 22.047], [-1.268, 7.562, 22.041], [-7.691, 5.768, 21.804], [0.976, 6.408, 22.771], [-5.332, 4.759, 22.406], [-7.911, 8.263, 22.432]]}}], "notes_on_the_results": {"notes": ["in 1 of its 2 cells the two crystals have mixed, so the interface isn't abrupt: the barrier there is that of the mixed layer found, and not of the contact's own crystal and face, and the interface energy includes the heat of that reaction, as far as this thin cell and short search let it go", "the search could add or remove atoms at the chemical potentials given, as if from a reservoir, and the interface energy includes what that gained; had the two crystals been their only source, with pure elements left over, the same cells would give 0.99 J/m², or less if those elements reacted in turn"]}, "run_times": ["structure search with the learned potential PET-MAD, 4 runs (172 to 182 atoms): 941 to 1,595 s each on 16 vCPUs (AMD EPYC).", "r²SCAN relaxation in our DFT code, 2 runs (172 to 179 atoms): 161 to 167 s each on 16 vCPUs (AMD EPYC).", "r²SCAN single point in our DFT code (179 atoms): 1,595 s on 16 vCPUs (AMD EPYC).", "r²SCAN single point in our DFT code (172 atoms): 245 s on 16 vCPUs (Intel Xeon)."]}